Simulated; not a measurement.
{"formula": "NaBaSbS3", "space_group": "P2_1/c", "property": "orbital make-up of the electronic states", "method": {"name": "r²SCAN+rVV10, with Löwdin's projections of the states", "program": "our DFT code", "known_error": "In our tests on 61 crystals, our DFT code and VASP agreed within 0.05 eV on a centre and 1 point on a share nine times in ten, but another choice of orbitals often changes a share by 10 to 60% of itself, and typically moves a centre by 0.1 eV, or by 0.3 for an early metal's d and 0.7 for a metal's p."}, "notes": ["Our DFT code projects the states on free atoms' orbitals, made orthogonal by Löwdin's method, and our own script averages over energy, so counts and shares are approximate.", "A shell's centre is the mean energy of the middle 80% of its filled states, over all its element's atoms, and its marks are the means around their 10% and 90% points. Its count includes its share of the bonds, so a formally empty shell has one too.", "Energies are from the valence-band top, and states are counted down to −17 eV. A shell may have gaps between its marks, so its centre is a mean and needn't be a level. Weight in a distant band can pull a mark far out, and the centre too.", "The shares of the highest filled and the lowest empty state are means over any states that are degenerate with them. Those within 0.3 eV can differ, since a flatter band nearby can outweigh that state.", "The rest of the states lies in shells that aren't named, such as most elements' outer s, or in no orbital, as between the atoms. Most metals' empty p shells aren't projected on, so their neighbours' counts and shares take in part of that weight.", "The empty d shell of Ba is projected on for the shares, and not for the counts.", "The d shell of Ba is wide enough to take in part of the neighbours' states, so its weight in the filled states can be too high.", "These states are calculated without spin–orbit coupling, which would split Ba 5p and Sb 5p.", "The remaining notes are on the crystal's structure and ground state.", "The gap in r²SCAN+rVV10 is typically 20 to 30% too narrow, by our tests."], "values": {"filled_shells": {"Ba 5p": {"electrons_per_atom": 6.0, "centre_eV": -11.92, "lower_mark_eV": -12.8, "upper_mark_eV": -11.1}, "Sb 5s": {"electrons_per_atom": 1.7, "centre_eV": -8.44, "lower_mark_eV": -13.4, "upper_mark_eV": -1.9}, "Sb 5p": {"electrons_per_atom": 2.6, "centre_eV": null, "lower_mark_eV": null, "upper_mark_eV": -1.0}, "S 3p": {"electrons_per_atom": 5.0, "centre_eV": -1.79, "lower_mark_eV": -4.2, "upper_mark_eV": -0.6}}, "shares_within_0.3_eV_of_the_valence_band_top_percent": {"S 3p": 71, "Sb 5p": 14, "Sb 5s": 9, "Ba 5d": 3, "the rest": 3}, "shares_within_0.3_eV_of_the_conduction_band_bottom_percent": {"Sb 5p": 45, "S 3p": 24, "Ba 5d": 11, "Sb 5s": 4, "the rest": 15}, "shares_of_the_highest_filled_state_percent": {"S 3p": 65, "Sb 5p": 18, "Sb 5s": 12, "Ba 5d": 2, "the rest": 3}, "shares_of_the_lowest_empty_state_percent": {"Sb 5p": 37, "S 3p": 21, "Ba 5d": 18, "Sb 5s": 9, "the rest": 14}}, "structure": {"cell": {"a": 6.059, "b": 14.215, "c": 7.785, "beta": 105.29}, "sites": [["Na", "4e", 0.2471, 0.2098, 0.0674], ["Ba", "4e", 0.3319, 0.5816, 0.7266], ["Sb", "4e", 0.127, 0.5976, 0.1656], ["S", "4e", 0.1946, 0.0421, 0.8581], ["S", "4e", 0.2414, 0.7175, 0.3924], ["S", "4e", 0.2866, 0.1199, 0.3901]], "relaxed_in": "r²SCAN+rVV10", "starting_structure": "a measured one from the Crystallography Open Database"}, "ground_state": {"method": "r²SCAN+rVV10", "program": "our DFT code", "energy_above_hull_meV_per_atom": 0, "magnetic_order": "none"}, "notes_on_the_results": {"notes": ["Part of Sb 5p lies far down, among the s bands, which pull its lower mark down to −11.8 eV, and can pull its centre too, which comes out at −3.95 eV, so neither is given as a value.", "The highest energy at which Ba 5p holds most of the states is −11.68 eV, with no empty range between that and the next filled states."]}, "run_times": {"this_property": ["Our DFT code, r²SCAN+rVV10 single point with density of states, 2 runs (24 atoms, 60 k-points, 320-point k-mesh for the density of states): 87 s to 1.9 min each on 16 vCPUs (AMD EPYC).", "Of these, the runs added for the analysis of the shells (methods run: r²SCAN+rVV10) used 23 vCPU-minutes.", "Of these, the runs added for the analysis of the band edges (methods run: r²SCAN+rVV10) used 30 vCPU-minutes.", "A calculation may also rest on runs that weren't added for it."]}}